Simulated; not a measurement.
{"formula": "MgZr5Co6", "space_group": "Immm", "property": "magnetocrystalline anisotropy and orbital moments", "method": {"name": "r²SCAN with spin–orbit coupling, in the projected form, by second variation, summed by tetrahedra, without the spins' canting", "program": "dft", "known_error": "On 20 ferromagnetic metals in our tests, given their measured structures and orders, it had the measured easy direction for 16 and the anisotropy constant within a factor of two for 10, but another order can reverse its sign. r²SCAN has no unique form for spins that can tilt. On 60 random magnets with small cells, in the DFT code but with smearing, older PAW data and coarser k-meshes, the spin–orbit part in its multicollinear form, which we trust less, differed from the projected form's by a median of 21%, and had the other sign for 6."}, "notes": ["The anisotropy is for 0 K, and includes the dipolar energy. We haven't tested the orbital moments against measurements.", "An element's sites are numbered as they come in the structure.", "The remaining notes are on the crystal's structure and ground state.", "r²SCAN puts the magnetic metals Cr, Fe and Co too low in energy beside many of their compounds, so one that has been made can seem unstable, most of all where that element is among its competing phases.", "r²SCAN can give a metal moments that are too large, or that the real one lacks, and can choose the wrong order."], "caution": "Some of these results are doubtful; see the notes after them.", "values": {"anisotropy_constant_MJ_per_m3": 0.014, "anisotropy_energy_meV_per_magnetic_atom": 0.0028, "easy_axis": "c", "hard_axis": "a", "direction_is_clear_of_the_k_point_error": false, "spin_magnetisation_T": 0.27, "orbital_moments_μB": {"spins along c": {"Zr1": -0.009, "Zr2": -0.014, "Zr3": -0.011, "Co1": 0.041, "Co2": 0.049}, "spins along b": {"Zr1": -0.012, "Zr2": -0.015, "Zr3": -0.01, "Co1": 0.046, "Co2": 0.047}}}, "structure": {"cell": {"a": 4.494, "b": 6.364, "c": 13.476}, "sites": [["Mg", "2a", 0, 0, 0], ["Zr", "2d", 0.5, 0, 0.5], ["Zr", "4i", 0, 0, 0.3312], ["Zr", "4j", 0.5, 0, 0.1582], ["Co", "4h", 0, 0.2358, 0.5], ["Co", "8l", 0, 0.2567, 0.171]], "relaxed_in": "r²SCAN", "starting_structure": "a calculated one from the Alexandria database"}, "ground_state": {"method": "r²SCAN", "program": "dft", "energy_above_hull_meV_per_atom": 4, "magnetic_order": "ferromagnetic"}, "notes_on_the_results": {"notes": ["Spin–orbit coupling is added to the collinear state by second variation. In r²SCAN the spin moments within atomic spheres are Mg −0.06, Zr1 −0.25, Zr2 −0.30, Zr3 −0.28, Co1 1.29, Co2 1.36 μB.", "The easiest direction comes out as c. Spins along b cost 0.0028 meV per magnetic atom more, and along a, the hardest, 0.0043. The barrier between the first two is K = 0.0137 MJ/m³, to within about 0.0208 from the k-points and how they are summed. K is too near its error, so which direction is easier isn't settled.", "In meV per magnetic atom, the energy along b less that along c is made of +0.0046 from spin–orbit coupling in second variation with smearing, −0.0017 from removing the smearing and −0.0001 from the dipolar fields between the atoms (without a sample's shape). Half the change in each element's spin–orbit energy is Mg −0.0003, Zr +0.0109, Co −0.0060. That splits what two elements cause together equally between them, and would add up to the first part if second order were exact.", "Orbital moments are means over a site's atoms, projected on orthogonalised (Löwdin) atomic orbitals, in second variation, and positive where parallel to the atom's spin.", "The anisotropy field 2|K|/M would be 0.129 T and the hardness 0.49, but no field, magnetic hardness or energy product is given as a value, since K's sign isn't settled.", "The elements' parts nearly cancel, so second variation may be far off a self-consistent result.", "The dipolar part is summed over the spin density of the run without spin–orbit coupling. It leaves out each atom's field on itself, taking an atom to be all the points that lie nearest to it. With touching spheres as the atoms, it would be −0.0002 meV per magnetic atom, in place of −0.0001.", "In its projected form, r²SCAN sees the spin density only along the direction that is being tested, so a tilt of the spins away from that direction has no exchange field. Symmetry lets the spins cant when they lie along some of these directions. The projected form leaves out the energy of that canting, which can exceed the whole anisotropy, and reverse its sign.", "The finest k-mesh has 1,944 points. The directions' energies are summed on it by tetrahedra, which have no smearing but converge more slowly with the k-mesh. The density, the spin and orbital moments and the elements' shares have a Gaussian smearing of 0.1 eV. The PAW data and the cutoff, of 561 eV, are the defaults of the DFT code."]}, "run_times": {"this_property": ["r²SCAN single point (12 atoms, 243 k-points, spin-polarised): 26 s on 8 vCPUs (Intel Xeon).", "NumPy and SciPy, dipolar sum over the spin density: 6 s on 8 vCPUs (Intel Xeon).", "r²SCAN single point with force-theorem magnetic anisotropy, continued from the converged state (12 atoms, 243 k-points, 1,944-point k-mesh for the non-self-consistent bands, spin-polarised): 3.6 min on 8 vCPUs (Intel Xeon).", "Together these used 33 vCPU-minutes."]}}